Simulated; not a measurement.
{"formula": "BaMg2IrGe", "space_group": "P4/mmm", "property": "plasma frequency and Fermi velocity", "method": {"name": "r²SCAN", "program": "The DFT code and BoltzTraP2 26.3.1", "known_error": "In our tests on 28 metals, its plasma frequencies missed the measured ones by 13% in the median and were mostly too high, most of all in the magnets Fe and FeSn, at 1.7 and 2.6 times the measured."}, "notes": ["BoltzTraP2 interpolated the bands from 392 irreducible k-points. The sums over the Fermi surface are at 300 K, without spin–orbit coupling. The plasma frequency is Drude's, unscreened. All electrons are taken to have one mean free path λ, which isn't calculated. Correlations that make electrons heavier are left out.", "These are the figures of the magnetic order that is given, and can change much with that order."], "caution": "The crystal's structure or ground state is in some doubt; see the notes after the results.", "structure": {"cell": {"a": 5.089, "c": 4.764}, "sites": [["Ba", "1a", 0, 0, 0], ["Mg", "2e", 0, 0.5, 0.5], ["Ir", "1d", 0.5, 0.5, 0.5], ["Ge", "1c", 0.5, 0.5, 0]], "relaxed_in": "r²SCAN", "starting_structure": "a calculated one from the Alexandria database"}, "values": {"plasma_frequency_eV": 2.8, "rms_fermi_velocity_1e5_m_per_s": 4.19, "resistivity_times_mean_free_path_1e-16_ohm_m2": 28.4, "lowest_plasma_frequency_eV": 2.43, "highest_plasma_frequency_eV": 3.42, "resistivity_times_mean_free_path_along_best_axis_1e-16_ohm_m2": 20.4, "resistivity_times_mean_free_path_along_worst_axis_1e-16_ohm_m2": 35.4, "spin_polarisation_of_current_percent": 16}, "ground_state": {"method": "r²SCAN", "program": "dft", "energy_above_hull_meV_per_atom": 115, "magnetic_order": "ferromagnetic"}, "notes_on_the_results": {"notes": ["The plasma frequency is 2.43 eV in the ab plane and 3.42 along c, with a root mean square of 2.80.", "The resistivity times λ is 35.4 × 10⁻¹⁶ Ω m² in the ab plane and 20.4 along c, with a harmonic mean of 28.4.", "The mean plasma frequency is 2.13 eV for the majority spin and 1.82 eV for the minority spin, which add in squares. In these sums the two spins have 0.21 and 0.21 states per eV and atom, with root-mean-square velocities of 4.54 and 3.81 × 10⁵ m/s. With one relaxation time, the current's spin polarisation is 16%, in favour of the majority spin.", "The remaining notes are on the crystal's structure and ground state.", "DFT often gives a metal weak moments that the real one lacks, so this one's may not be real."]}, "run_times": {"this_property": ["r²SCAN single point with band energies (5 atoms, 686 k-points, bands at 70 k-points, spin-polarised): 51 s on 4 vCPUs (Intel Xeon).", "r²SCAN single point with band energies, 4 runs (5 atoms, 686 k-points, spin-polarised): from 9 s to 29 s (both of those: bands at 320 k-points) on 16 vCPUs, summing to 75 s.", "BoltzTraP2, band interpolation and Boltzmann transport, 3 runs (5 atoms, 6 bands): from 6 s (70 irreducible k-points) to 6 s (392 irreducible k-points) on 4 vCPUs (Intel Xeon), summing to 18 s.", "Together these used 25 vCPU-minutes."]}}